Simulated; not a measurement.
{"formula": "Pd3GaSb", "space_group": "P2_1/m", "property": "Mössbauer parameters", "of": {"nucleus": "121Sb"}, "method": {"name": "r²SCAN", "program": "dft", "known_error": "In our tests its isomer shifts missed 16 measured ones by 0.5 mm/s on average, and its quadrupole couplings missed 83 measured ones of various elements, three of them Sb's, by 10% in the median."}, "notes": ["The parameters are for atoms at rest. Velocities are for the γ ray of 37.13 keV. The coupling is eQVzz, for the ground level's tabulated quadrupole moment Q of −543 mb (Stone, IAEA, INDC(NDS)-0833, 2021).", "The isomer shift is against InSb, from the density at the nucleus by a straight line that is fitted to the measured shifts of 16 sites. In our tests that line put InSb itself at +0.47 mm/s, and not at zero. How well it ranks similar crystals hasn't been tested.", "Spin–orbit coupling is left out, which can move the gradients at and beside Sb. In our tests it moved some heavy elements' by next to nothing, and Bi's in Bi₂Se₃ by over half.", "Where the asymmetry is near 1, the signs and Vzz's axis say little."], "structure": {"cell": {"a": 6.489, "b": 3.73, "c": 7.688, "beta": 109.88}, "sites": [["Pd", "2e", 0.0354, 0.25, 0.1349], ["Pd", "2e", 0.3065, 0.25, 0.5035], ["Pd", "2e", 0.318, 0.25, 0.89], ["Ga", "2e", 0.853, 0.25, 0.363], ["Sb", "2e", 0.672, 0.25, 0.7972]], "relaxed_in": "r²SCAN", "starting_structure": "a calculated one from the Alexandria database"}, "values": {"sites": {"Sb": {"isomer_shift_mm_per_s": 0.79, "quadrupole_coupling_mm_per_s": 4.41, "Vzz_1e21_V_per_m2": -10.1, "asymmetry": 0.9, "Vzz_axis": "at 47° to its shortest bond (to Pd)"}}}, "ground_state": {"method": "r²SCAN", "program": "dft", "energy_above_hull_meV_per_atom": 91, "magnetic_order": "none"}, "notes_on_the_results": {"notes": ["By Löwdin's projections, Sb's valence shell holds 1.59 s and 3.29 p electrons, of which the p orbital along the axis of Vzz holds 1.12 electrons, and the two across it 1.09 each on average. These counts move charge from anions to cations, so they compare only between sites with like neighbours, and to about 0.03 electron. In our tests an imbalance of under 0.2 electron followed the gradient poorly. In a few test crystals an s electron was worth about −19 mm/s of shift, and a p electron +1."]}, "run_times": {"this_property": ["r²SCAN single point with electric field gradients, 2 runs (10 atoms): 26 s (1,120 k-points) and 65 s (2,178 k-points) on 16 vCPUs (Intel Xeon).", "r²SCAN single point (10 atoms, 490 k-points): 31 s on 16 vCPUs (Intel Xeon).", "Together these used 33 vCPU-minutes."]}}